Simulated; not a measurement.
{"material": "amorphous Si₆₉B₃₁ oxynitride with 15% N", "nominal_atomic_percent": {"B": 11.41, "N": 9.48, "O": 53.71, "Si": 25.4}, "how_its_cells_were_made": "The learned potential PET-MAD-S 1.6 cooled 6 melts of about 100 atoms (starting temperature 4000 to 4400 K) at 110 to 120 K/ps, with its pressure corrected to DFT's, to 45% of their starting temperature, and then to 300 K in a few ps. VASP, in r²SCAN+rVV10 without spin, then relaxed each glass's atoms and volume at 0 K. Springs kept the hot anions from pairing. So fast a quench leaves more disorder than a real glass has, and the composition may really crystallise or unmix.", "caution": "Some of these results are doubtful; see the notes after them.", "cell": "Number 6 of 6. One cell's values scatter about the glass's.", "atoms_in_the_cell": {"B": 12, "N": 10, "O": 55, "Si": 26}, "structure": {"method": "A learned potential's quench, last relaxed in r²SCAN+rVV10 by our DFT code.", "cubic_cell_side_angstrom": 11.304, "positions_angstrom": {"B": [[3.95, 8.97, 6.9], [1.72, 7.29, 4.31], [5.25, 4.75, 6.58], [1.81, 1.32, 11.09], [4.57, 5.66, 10.09], [5.41, 6.14, 1.8], [5.31, 8.15, 3.01], [1.13, 8.91, 10.99], [7.77, 8.58, 6.76], [10.63, 3.82, 2.1], [8.73, 11.27, 10.7], [1.7, 3.2, 9.44]], "N": [[11.21, 9.46, 0.36], [5.98, 2.66, 3.35], [9.68, 7.27, 3.99], [3.47, 6.5, 10.2], [9.05, 8.39, 6.11], [6.23, 7.27, 2.27], [2.46, 6.59, 5.38], [10.23, 4.72, 3.06], [9.35, 0.43, 0.55], [1.71, 6.88, 8.08]], "O": [[6.37, 4.91, 7.33], [2.03, 2.31, 6.51], [2.79, 0.72, 0.51], [3.38, 3.38, 4.34], [4.53, 7.63, 3.99], [8.01, 9.8, 4.18], [1.43, 11.1, 4.76], [1.75, 8.65, 4.27], [8.99, 0.27, 6.03], [4.33, 8.87, 0.12], [8.88, 8.37, 1.56], [10.1, 2.59, 1.8], [2.16, 2.5, 10.49], [5.24, 0.04, 0.8], [0.79, 5.95, 10.46], [0.66, 2.78, 8.67], [2.36, 4.37, 9.12], [0.98, 4.58, 6.74], [6.82, 9.29, 0.57], [10.57, 2.49, 6.55], [7.09, 9.77, 6.62], [7.48, 6.7, 0.03], [4.1, 6.5, 1.4], [4.29, 3.81, 6.89], [5.56, 4.95, 10.06], [4.37, 1.56, 5.45], [7.52, 2.77, 1.05], [9.63, 5.09, 10.99], [5.09, 9.43, 2.59], [1.2, 9.29, 6.86], [7.17, 7.54, 7.43], [5.87, 4.87, 1.74], [3.81, 1.14, 2.81], [3.42, 9.11, 8.17], [0.31, 0.08, 2.23], [10.84, 6.79, 1.3], [1.29, 9.08, 9.65], [0.35, 4.19, 1.12], [8.71, 5.69, 6.32], [3.54, 9.83, 5.89], [11.19, 6.72, 6.1], [0.59, 0.73, 10.99], [4.61, 7.82, 6.61], [5.06, 5.55, 5.49], [8.28, 5.75, 8.92], [10.66, 1.26, 4.3], [9.68, 7.59, 10.42], [6.66, 0.57, 4.92], [8.14, 1.08, 2.85], [1.95, 8.11, 0.45], [4.83, 2.6, 0.91], [8.26, 10.83, 9.66], [8.39, 2.56, 4.96], [0.98, 6.6, 3.4], [10.57, 9.86, 4.05]], "Si": [[0.09, 11.23, 3.82], [6.09, 3.27, 1.71], [11.02, 11.16, 0.74], [10.13, 8.18, 0.57], [7.36, 7.88, 1.15], [11.1, 5.4, 0.28], [8.75, 1.78, 1.53], [1.98, 9.75, 5.46], [9.34, 8.9, 4.45], [10.72, 6.27, 3.07], [5.35, 9.77, 1.01], [4.16, 6.88, 5.36], [7.67, 10.76, 5.48], [7.58, 5.96, 7.48], [1.87, 8.62, 8.21], [4.16, 1.16, 1.23], [0.69, 3.03, 7.07], [9.64, 6.84, 5.69], [3.43, 2.83, 5.9], [8.69, 6.26, 10.36], [9.65, 1.68, 5.49], [7.28, 1.79, 4.04], [4.42, 2.15, 3.91], [2.04, 5.91, 9.44], [3.47, 7.52, 0.28], [1.3, 6.14, 6.57]]}}, "density": {"method": "The volume that VASP's r²SCAN+rVV10 gave after the learned potential's quench.", "known_error": "It was 4% from the measured density (root mean square) in 45 oxide glasses and dense films.", "g_per_cm3": 2.16}, "thermal_conductivity": {"method": "Calculated by the harmonic theory of Allen and Feldman, in r²SCAN+rVV10 without spin, by our plane-wave PAW DFT code. That relaxed the cell's atoms again at its volume, to 0.003 eV/Å, and found its force constants by perturbation theory, at 500 eV and Γ. They were interpolated to 4×4×4 wavevectors, with the long-ranged forces of the Born charges. A mode's diffusivity sums its couplings to the others by the heat flux, and we gave that sum's delta function a Gaussian's standard deviation of 1.7 meV, which is four spacings of the lower half of the modes. The modes have Bose–Einstein statistics, and the structure is frozen at every temperature. Anharmonicity, the long free paths of sound waves, any electrons' heat and a film's interfaces are left out.", "known_error": "It usually reads low, and it failed its check on films. For about 55 bulk oxide glasses at room temperature, it gave a median 0.8 of the measured value, and 0.65 to 1.1 for eight in ten. About a quarter of those were measured as diffusivities, which we multiplied by our own heat capacities. For 19 oxide and nitride films the median was 0.8 too, but that range was 0.5 to 1.6, and it predicted the changes between one laboratory's films no better than assuming none. In–Zn and In–Ga–Zn oxides read 0.45 to 0.75, and no oxide of Hf or Zr could be checked. Other temperatures are nearly unchecked, and the cold values can be much lower still, as Si₃N₄'s was at 100 K.", "at_300_k_w_per_m_k": 0.715, "along_x_y_and_z_at_300_k_w_per_m_k": [0.746, 0.729, 0.671], "by_temperature_w_per_m_k": {"100 K": 0.342, "150 K": 0.48, "200 K": 0.58, "250 K": 0.656, "300 K": 0.715, "400 K": 0.799, "500 K": 0.853, "600 K": 0.89}}, "dielectric_response": {"method": "Perturbation theory in r²SCAN+rVV10 by our DFT code, on a shifted 2×2×2 mesh, with the ions' part from the harmonic modes at Γ. One soft mode can dominate that part in a cell.", "known_error": "These weren't themselves checked against measurements. In 356 oxide cells both constants were a median 2% above those of a method in VASP, whose static constant erred by about 25% against measured oxides. That one was 1.6 to 1.8 times too high for five of nine films with much La or Zr, and only 0.4 to 0.6 of the four highest measured constants, those of Nb₂O₅, SrTa₂O₆, LaLuO₃ and a bismuth borate.", "electronic_dielectric_constant": 2.3, "static_dielectric_constant": 3.96, "mean_born_charges_e": {"B": 2.03, "N": -1.88, "O": -1.57, "Si": 3.11}}, "notes_on_the_results": {"caution": ["In this cell, as last relaxed in r²SCAN+rVV10 by our DFT code, boron has only two neighbours within 2 Å at 2 of 12 sites. The learned potential's fast quench often leaves such atoms, which a real glass needn't have. In r²SCAN+rVV10, cells with them typically have a harmonic mode at 1,800 to 2,100 cm⁻¹, which cells without them lack."]}, "run_times": ["r²SCAN+rVV10 relaxation, perturbation theory with a field and Allen–Feldman sums in our DFT code (103 atoms): 438 s on 16 vCPUs (AMD EPYC)."]}